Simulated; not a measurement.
{"formula": "La4Ag2ZnAl", "space_group": "R-3m", "property": "relaxed structure and formation energy", "method": {"name": "r²SCAN", "program": "dft", "known_error": "On alloys and other crystals with few anions or none in our tests, it missed measured formation enthalpies by 0.05 eV per atom and volumes by 1.5% on average. Its competing phases and elements may have used any of our builds. Put on one zero, their energies agreed within 0.13 meV per atom in nine of ten, but about one magnetic run in fifty ended in another state."}, "notes": ["A learned potential took the relaxation's first steps, and DFT finished it. No distortion of lower symmetry was looked for, except any that an order of spins or orbitals brings, so the crystal may be unstable against one.", "The hull is built from a list of measured and predicted phases of these elements, in the same method. Most of those were relaxed by a learned potential and then loosely by DFT, which in a few left the potential's cell as it was.", "In our tests the cohesive energies of 22 transition metals missed by 0.4 eV per atom on average, and a compound carries its elements' errors in proportion.", "The states at the Fermi level are averaged over about 0.1 eV.", "A label such as La1 counts that element's sites, in the structure's order.", "The formation energy is relative to double hcp La, fcc Ag, hcp Zn and fcc Al.", "Our list of phases has no other structure of this formula, so none was compared."], "caution": "Some of these results are doubtful; see the notes after them.", "structure": {"cell": {"a": 5.39, "c": 26.377}, "sites": [["La", "6c", 0, 0, 0.1226], ["La", "6c", 0, 0, 0.3728], ["Ag", "6c", 0, 0, 0.247], ["Zn", "3a", 0, 0, 0], ["Al", "3b", 0, 0, 0.5]], "relaxed_in": "r²SCAN", "before_relaxation": {"source": "a calculated one from the Alexandria database", "space_group": "R-3m", "cell": {"a": 5.392, "c": 26.448}, "sites": [["La", "6c", 0, 0, 0.1232], ["La", "6c", 0, 0, 0.3734], ["Ag", "6c", 0, 0, 0.2474], ["Zn", "3a", 0, 0, 0], ["Al", "3b", 0, 0, 0.5]]}}, "values": {"formation_energy_eV_per_atom": -0.295, "energy_above_hull_meV_per_atom": 39, "cohesive_energy_eV_per_atom": 3.61, "band_gap_eV": 0.0, "states_at_fermi_level_per_eV_per_atom": 0.93, "unenhanced_sommerfeld_coefficient_mJ_per_K2_per_mol_of_atoms": 2.2, "density_g_per_cm3": 6.48, "volume_Å3_per_atom": 27.66, "magnetic_order": "ferromagnetic", "kind_of_order_is_decided_in_this_method": false, "net_moment_μB_per_formula_unit": 0.8, "dimensions_of_bonding": 3, "is_polar": false, "nearest_neighbours_Å": {"La–Zn": 3.23, "La–Ag": 3.26, "La–Al": 3.32}, "neighbours": {"La1": "1 Zn at 3.23 Å, 4 Ag (3 at 3.26 and 1 at 3.28 Å), 3 Al at 3.32 Å and 6 La (3 at 3.81 and 3 at 3.88 Å)", "La2": "3 Zn at 3.28 Å, 4 Ag (1 at 3.32 and 3 at 3.35 Å), 1 Al at 3.35 Å and 6 La (3 at 3.75 and 3 at 3.81 Å)", "Ag": "8 La at 3.26 to 3.35 Å", "Zn": "8 La (2 at 3.23 and 6 at 3.28 Å) [cube]", "Al": "8 La (6 at 3.32 and 2 at 3.35 Å)"}, "shortest_distances_of_other_pairs_Å": {"Ag–Al": 3.77, "Ag–Zn": 3.86}, "lowest_mixture_of_other_formulas": [{"formula": "La3AgZn2", "space_group": "P4/mmm", "share_of_atoms": 0.375, "formation_energy_eV_per_atom": -0.312, "structure_is_from": "Alexandria"}, {"formula": "LaAg", "space_group": "Pnma", "share_of_atoms": 0.375, "formation_energy_eV_per_atom": -0.268, "structure_is_by_analogy": true}, {"formula": "LaAl", "space_group": "Cmcm", "share_of_atoms": 0.25, "formation_energy_eV_per_atom": -0.466, "structure_is_from": "the Materials Project"}], "energy_above_that_mixture_meV_per_atom": 39}, "notes_on_the_results": {"notes": ["The magnetic order is undecided, since the lowest states are too close to rank with confidence. DFT often gives a metal weak moments that the real one lacks, so this one's may not be real."]}, "run_times": {"relaxation_and_ground_state": ["The learned potential PET-MAD, first guess at the structure, which DFT may not use (8 atoms): 11 s on 4 vCPUs (Intel Xeon).", "r²SCAN single point, 8 runs (8 atoms): from 9 s (196 k-points, light settings) to 56 s (196 k-points, spin-polarised, light settings) on 4 vCPUs (AMD EPYC), summing to 3.0 min.", "r²SCAN single point, 3 runs (spin-polarised): from 10 s (8 atoms, 500 k-points) to 14 s (16 atoms, 98 k-points, light settings) on 16 vCPUs (AMD EPYC), summing to 35 s.", "r²SCAN relaxation (8 atoms, 196 k-points, spin-polarised, 4 steps): 15 s on 16 vCPUs (AMD EPYC).", "r²SCAN single point with band energies (8 atoms, 500 k-points, bands at 98 k-points, spin-polarised): 21 s on 16 vCPUs (AMD EPYC).", "Together these used 32 vCPU-minutes."]}}